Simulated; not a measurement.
{"formula": "YMoN3", "space_group": "Cmcm", "property": "electric field gradients and quadrupole couplings", "method": {"name": "r²SCAN", "program": "dft", "known_error": "In our tests on 74 crystals, 83 quadrupole couplings of various elements lay typically 10% from the measured ones, and within 25% four times in five, though small ones can be far off."}, "notes": ["The gradients are for atoms at rest. Vzz is the tensor's principal value of largest size. A coupling is the size of eQVzz/h, for the isotope's tabulated quadrupole moment Q (Stone, IAEA, INDC(NDS)-0833, 2021). A site's number counts its element's sites in the structure's order."], "structure": {"cell": {"a": 3.435, "b": 13.099, "c": 6.018}, "sites": [["Y", "4c", 0, 0.1839, 0.25], ["Mo", "4c", 0, 0.4283, 0.25], ["N", "4c", 0, 0.9964, 0.25], ["N", "8f", 0, 0.3401, 0.0191]], "relaxed_in": "r²SCAN", "starting_structure": "a calculated one from the Alexandria database"}, "values": {"sites": {"Y": {"Vzz_1e21_V_per_m2": -5.72, "asymmetry": 0.07}, "Mo": {"Vzz_1e21_V_per_m2": -11.7, "asymmetry": 0.32, "isotope": "95Mo", "quadrupole_coupling_size_MHz": 6.22, "highest_NQR_line_MHz": 1.83}, "N1": {"Vzz_1e21_V_per_m2": -1.07, "asymmetry": 0.6, "Vzz_axis": "along c", "isotope": "14N", "quadrupole_coupling_size_MHz": 0.53, "highest_NQR_line_MHz": 0.477}, "N2": {"Vzz_1e21_V_per_m2": -0.96, "asymmetry": 0.67, "Vzz_axis": "at 16° to its shortest bond (to Mo)", "isotope": "14N", "quadrupole_coupling_size_MHz": 0.473, "highest_NQR_line_MHz": 0.434}}}, "ground_state": {"method": "r²SCAN", "program": "dft", "energy_above_hull_meV_per_atom": 16, "magnetic_order": "none"}, "notes_on_the_results": {"notes": ["By Löwdin's projections, N1's p orbital along the axis of Vzz holds 1.42 electrons, and the two across it 1.36 each on average; N2's p orbital along the axis of Vzz holds 1.35 electrons, and the two across it 1.38 each on average. These counts move charge from anions to cations, so they compare only between sites with like neighbours, and to about 0.03 electron. In our tests an imbalance of under 0.2 electron followed the gradient poorly.", "The remaining notes are on the crystal's structure and ground state.", "The crystal lies 16 meV per atom above another structure of this formula, one from the Materials Project in space group C2/c.", "At its size, the gap in r²SCAN is typically 20 to 40% too narrow, by our tests, and can be under half the real one."]}, "run_times": {"this_property": ["r²SCAN single point with electric field gradients (10 atoms, 270 k-points): 10 s on 4 vCPUs (AMD EPYC).", "r²SCAN single point (10 atoms, 270 k-points): 11 s on 4 vCPUs (AMD EPYC).", "Together these used 84 vCPU-seconds."]}}